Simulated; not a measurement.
{"formula": "Na6MnS4", "space_group": "P6_3mc", "property": "orbital make-up of the electronic states", "method": {"name": "r²SCAN, with Löwdin's projections of the states", "program": "our DFT code", "known_error": "In our tests on 61 crystals, our DFT code and VASP agreed within 0.05 eV on a centre and 1 point on a share nine times in ten, but another choice of orbitals often changes a share by 10 to 60% of itself, and typically moves a centre by 0.1 eV, or by 0.3 for an early metal's d and 0.7 for a metal's p."}, "notes": ["Our DFT code projects the states on free atoms' orbitals, made orthogonal by Löwdin's method, and our own script averages over energy, so counts and shares are approximate.", "A shell's centre is the mean energy of the middle 80% of its filled states, over all its element's atoms, and its marks are the means around their 10% and 90% points. Its count includes its share of the bonds, so a formally empty shell has one too.", "Energies are from the valence-band top, and states are counted down to −12 eV, or −17 for S 3p. A shell may have gaps between its marks, so its centre is a mean and needn't be a level. Weight in a distant band can pull a mark far out, and the centre too.", "The shares of the highest filled and the lowest empty state are means over any states that are degenerate with them. Those within 0.3 eV can differ, since a flatter band nearby can outweigh that state.", "The remaining notes are on the crystal's structure and ground state.", "r²SCAN can choose the wrong magnetic order, or give one to a crystal that really has none."], "caution": "Some of these results are doubtful; see the notes after them.", "structure": {"cell": {"a": 8.956, "c": 6.919}, "sites": [["Na", "6c", 0.1464, 0.8536, 0], ["Na", "6c", 0.4679, 0.5321, 0.3312], ["Mn", "2b", "1/3", "2/3", 0.7137], ["S", "2b", "1/3", "2/3", 0.0617], ["S", "6c", 0.1862, 0.8138, 0.6049]], "relaxed_in": "r²SCAN", "starting_structure": "a measured one from the Crystallography Open Database"}, "values": {"filled_shells": {"Mn 3d": {"electrons_per_atom": 5.4, "centre_eV": -2.17, "lower_mark_eV": -3.3, "upper_mark_eV": -0.2}, "S 3p": {"electrons_per_atom": 5.3, "centre_eV": -1.93, "lower_mark_eV": -3.2, "upper_mark_eV": -0.7}}, "shares_within_0.3_eV_of_the_valence_band_top_percent": {"S 3p": 61, "Mn 3d": 34, "the rest": 5}, "shares_within_0.3_eV_of_the_conduction_band_bottom_percent": {"Mn 3d": 4, "S 3p": 4, "the rest": 92}, "shares_of_the_highest_filled_state_percent": {"S 3p": 65, "Mn 3d": 31, "the rest": 4}, "shares_of_the_lowest_empty_state_percent": {"the rest": 100}}, "ground_state": {"method": "r²SCAN", "program": "our DFT code", "energy_above_hull_meV_per_atom": 0, "magnetic_order": "antiferromagnetic"}, "notes_on_the_results": {"notes": ["The rest of the states lies in shells that aren't named, such as most elements' outer s, or in no orbital, as between the atoms. At the conduction-band bottom it is so large that the named shells are a poor description. Most metals' empty p shells aren't projected on, so their neighbours' counts and shares take in part of that weight.", "The remaining notes are on the crystal's structure and ground state.", "Learned potentials relaxed some other structures of this formula and put them higher, and DFT didn't calculate them, so one may still be lower.", "Without a U, the gap in r²SCAN of a compound with moments on an open d shell can be several times too narrow."]}, "run_times": {"this_property": ["Our DFT code, r²SCAN single point with density of states (44 atoms, 4×4×4 k-mesh, 8×8×8 k-mesh for the density of states, spin-polarised): 21 min on 16 vCPUs (AMD EPYC)."]}}